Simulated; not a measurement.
{"formula": "BaSrLaWO6", "space_group": "P222", "property": "magnetic ground state among collinear orders", "method": {"name": "r²SCAN+U (U = 3 eV on W)", "program": "dft", "known_error": "On oxides and halides with a U in our tests, it told rightly whether a magnet has a net moment or is an antiferromagnet in 158 of 184, missed measured ordered moments by 0.3 μB on average, and gave an order to 10 of 11 that really have none. Its competing phases and elements may have used any of our builds. Put on one zero, their energies agreed within 0.13 meV per atom in nine of ten, but about one magnetic run in fifty ended in another state."}, "notes": ["The moments are spins alone, and a site's is that within a sphere whose radius is about 0.4 of its atom's shortest bond. That holds only a third to three quarters of a 4d or 5d ion's spin.", "The values with spin–orbit coupling rest on a further run, with no atom moved and the spins started along c. All the others leave it out.", "The gap in r²SCAN+U may be too narrow, but a U on Mo or W can also open a gap in a crystal that is really a metal.", "The magnetic orders were compared without spin–orbit coupling, which is strong on W, and can change which is lowest.", "A U can give moments to a compound with one d electron that really has none, as it does the metal SrVO₃, and VO₂, whose ions really pair."], "caution": "Some of these results are doubtful; see the notes after them.", "values": {"magnetic_order": "antiferromagnetic", "kind_of_order_is_decided_in_this_method": false, "net_moment_μB_per_formula_unit": 0.0, "site_moments_μB": {"W": [0.42, -0.42]}, "with_spin_orbit": {"sizes_of_spin_moments_μB": {"W": 0.41}}, "without_it_on_the_same_k_points": {"sizes_of_spin_moments_μB": {"W": 0.42}}, "list_of_orders": [{"order": "spins opposed in 4/7 of the W–W pairs at 6.00 Å, all at 6.06 Å and 2/3 at 6.10 Å", "energy_meV_per_magnetic_atom": -15.3}, {"order": "spins opposed in 3/7 of the W–W pairs at 6.00 Å, all at 6.06 Å and all at 6.10 Å", "energy_meV_per_magnetic_atom": -15.2}, {"order": "the ground state's order (spins opposed in 5/7 of the W–W pairs at 6.00 Å, all at 6.06 Å and 1/3 at 6.10 Å)", "energy_meV_per_magnetic_atom": -15.2}, {"order": "spins opposed in none of the W–W pairs at 6.00 Å, none at 6.06 Å and all at 6.10 Å", "energy_meV_per_magnetic_atom": -8.2}, {"order": "parallel spins", "energy_meV_per_magnetic_atom": 0}]}, "structure": {"cell": {"a": 8.427, "b": 8.542, "c": 8.667}, "sites": [["Ba", "1a", 0, 0, 0], ["Ba", "1b", 0.5, 0, 0], ["Ba", "1c", 0, 0.5, 0], ["Ba", "1h", 0.5, 0.5, 0.5], ["Sr", "1d", 0, 0, 0.5], ["Sr", "1e", 0.5, 0.5, 0], ["Sr", "1f", 0.5, 0, 0.5], ["Sr", "1g", 0, 0.5, 0.5], ["La", "4u", 0.251, 0.2505, 0.2516], ["W", "4u", 0.2495, 0.2517, 0.7461], ["O", "4u", 0.0273, 0.302, 0.7625], ["O", "4u", 0.2246, 0.2859, 0.5171], ["O", "4u", 0.2008, 0.0211, 0.7206], ["O", "4u", 0.2669, 0.2253, 0.9775], ["O", "4u", 0.3041, 0.4782, 0.7773], ["O", "4u", 0.4708, 0.1965, 0.7187]], "relaxed_in": "r²SCAN+U (U = 3 eV on W)", "starting_structure": "a calculated one from the Materials Project"}, "ground_state": {"method": "r²SCAN+U", "program": "dft", "energy_above_hull_meV_per_atom": 88}, "notes_on_the_results": {"notes": ["A second start reached a lower form with another magnetic state, so the kind of order isn't decided.", "By their coarse meshes of k-points, the list's energies can be several meV off.", "Started from a learned potential's guess instead, DFT relaxes the crystal into another form, with space group P1 and 15.58 Å³ per atom, which is 9 meV per atom lower. That form is ferromagnetic, with moments of up to 0.43 μB within atomic spheres.", "Another structure of this formula, one from the Materials Project in space group P-1, lies 11 meV per atom below the crystal.", "The lowest calculated mixture of competing phases rests on the fitted energy of W, with which that metal's compounds are usually off by 0.1 eV for each of its atoms, and seldom by over 0.3. Alloys and other metal-rich compounds of W are left out in r²SCAN+U, and one of them might lower the mixture.", "Spins are opposed in 5/7 of the W–W pairs at 6.00 Å and in all at 6.06 Å. The spins form alternating (010) layers, 4.3 Å apart.", "This is the lowest state found from 34 collinear starts. The list's distances and energies, per W, are from rougher runs with fewer k-points, on the structure relaxed from parallel spins. With the full k-points, and relaxed only where that promised a gain, this state lies 15.2 meV per W below parallel spins. Relaxing this order promised next to no gain, so its structure is the one to which the parallel start relaxed. The order that is lowest in the list has no final run to set against this one, so the pattern of the opposed spins is in doubt. The list leaves out further states, from −8.1 up.", "The electrons with a U may settle in several states, and this is the lowest that a search found in this cell."]}}